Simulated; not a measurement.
{"material": "amorphous Be₂In₂O₅ on GaN", "family": "amorphous insulators on GaN and silicon carbide", "design": {"channel": "GaN", "host": "In", "guest": "Be", "share": 0.5, "nitrogen": 0}, "what": "one cell of amorphous Be₂In₂O₅", "formula": "Be28In28O70", "method": "Quenched from the melt with the learned potential PET-MAD, which also gave the vibrations, and relaxed with its cell in r²SCAN (our DFT code). The gap with vibrations is from one snapshot, so its difference from the gap at rest is noisy. A gap is at Γ. It passes over one filled level for every 20 anions, and up to as many empty ones that are spread over fewer than ten atoms. The optical permittivity is from r²SCAN in VASP.", "check_against_measurements": {"summary": "Barriers for holes were compared with 18 photoemission values from three groups, mostly of simple oxides on GaN. A change of insulator within one group's values was 0.63 eV off, against 1.03 eV for predicting no change, but among the metal oxides alone it was hardly better than predicting no change. Barriers for electrons failed the same check (1.6 eV off, no better than no change), and oxynitrides, the interface's own dipole and the other properties are unchecked.", "properties": {"barrier for holes": {"bar": "missed, with an error in a change of 0.63 eV, where 0.5 was allowed and predicting no change gives 1.03", "least_change_taken_as_resolved": "0.65 eV"}}, "failed": {"barrier for electrons": "an error in a change of 1.63 eV, against a bar of 0.50 and 1.60 for predicting no change"}}, "known_limit": "Against 12 measured cases on GaN and SiC, ten of this method's conduction edges were within about 0.8 eV, as often high as low. MgO's was about 3 eV too low, and that of an oxide of Al and Ti 1.5 eV too high. So a change in the barrier for electrons between insulators was no better than predicting none.", "caveats": ["By our own rule, a cell is partly crystallised if its cations' strongest Bragg peak is over half a perfect crystal's. Glassy ones have 0.15 to 0.4 of it, and some lie between.", "The hybrid's gaps of these glasses can miss those of real films by about 2 eV either way. Silica's is 9.9 eV against a measured 8.9 (Afanas'ev and Stesmans, 2000), and MgO's barriers on GaN are 2.3 eV for holes and 0.1 for electrons, against a measured 1.2 and 2.8 (Supardan and colleagues, 2019)."], "quench_ps": 14.1, "partly_crystallised": false, "density_g_cm3": 5.458, "optical_permittivity_zz": 3.789, "gap_ev": {"r2scan": 2.185, "hse06": 3.182, "dielectric_dependent_pbe0": 4.047, "dielectric_dependent_pbe0_with_vibrations": 3.688}, "cations": {"Be": {"anions_around": 3.786, "median_bond_angstrom": 1.627}, "In": {"anions_around": 5.357, "median_bond_angstrom": 2.156}}, "largest_force_left_ev_angstrom": 0.047, "structure_from_learned_potential": {"lattice_angstrom": [[11.167, 0.0, 0.0], [0.0, 11.167, 0.0], [0.0, 0.0, 11.167]], "sites_fractional": [["Be", 0.2509, 0.0733, 0.9798], ["In", 0.6347, 0.9348, 0.7343], ["In", 0.701, 0.1095, 0.4971], ["O", 0.7078, 0.047, 0.8714], ["O", 0.4734, 0.9344, 0.8315], ["O", 0.9509, 0.9525, 0.4748], ["Be", 0.6115, 0.8256, 0.506], ["O", 0.046, 0.5724, 0.7656], ["O", 0.0971, 0.738, 0.6129], ["O", 0.1895, 0.8954, 0.4603], ["In", 0.2105, 0.671, 0.7725], ["In", 0.5082, 0.0973, 0.9351], ["O", 0.34, 0.3119, 0.687], ["O", 0.4938, 0.3043, 0.2479], ["Be", 0.2143, 0.784, 0.5493], ["In", 0.0898, 0.3001, 0.5126], ["Be", 0.9754, 0.0901, 0.4167], ["O", 0.0704, 0.6109, 0.9967], ["In", 0.6559, 0.2216, 0.2083], ["O", 0.5416, 0.6539, 0.9119], ["In", 0.527, 0.9555, 0.2517], ["In", 0.6971, 0.5165, 0.9692], ["O", 0.5651, 0.8148, 0.3722], ["Be", 0.071, 0.1027, 0.7458], ["O", 0.1308, 0.8419, 0.8205], ["O", 0.3583, 0.5497, 0.7386], ["O", 0.1027, 0.9905, 0.6602], ["O", 0.2625, 0.6684, 0.1597], ["In", 0.4026, 0.5176, 0.9255], ["O", 0.6884, 0.0553, 0.3148], ["O", 0.8489, 0.8202, 0.2404], ["Be", 0.8593, 0.3109, 0.4367], ["O", 0.9983, 0.0982, 0.2722], ["In", 0.0625, 0.4985, 0.323], ["O", 0.7317, 0.335, 0.3649], ["In", 0.0163, 0.9178, 0.946], ["O", 0.7828, 0.0391, 0.6547], ["O", 0.314, 0.8011, 0.6604], ["O", 0.1986, 0.4415, 0.1947], ["O", 0.2579, 0.4003, 0.9571], ["O", 0.8318, 0.5732, 0.4052], ["Be", 0.9668, 0.6149, 0.888], ["In", 0.4356, 0.804, 0.9706], ["O", 0.3694, 0.0794, 0.616], ["In", 0.5683, 0.4018, 0.4487], ["In", 0.2117, 0.7681, 0.3096], ["Be", 0.309, 0.5326, 0.4511], ["Be", 0.3043, 0.5385, 0.1927], ["O", 0.9047, 0.7473, 0.9296], ["Be", 0.215, 0.9258, 0.1034], ["Be", 0.0526, 0.859, 0.6998], ["In", 0.2602, 0.053, 0.3639], ["O", 0.3105, 0.9401, 0.9954], ["O", 0.7154, 0.7579, 0.7653], ["In", 0.6441, 0.3145, 0.7195], ["In", 0.586, 0.6099, 0.7196], ["O", 0.5793, 0.447, 0.8354], ["O", 0.3532, 0.1751, 0.0037], ["Be", 0.8167, 0.7566, 0.6597], ["O", 0.9142, 0.8527, 0.6957], ["O", 0.1357, 0.0474, 0.0657], ["Be", 0.5351, 0.4322, 0.1868], ["Be", 0.0041, 0.6436, 0.6536], ["O", 0.9752, 0.3312, 0.347], ["O", 0.4418, 0.0533, 0.3886], ["O", 0.0449, 0.6879, 0.3233], ["Be", 0.4584, 0.0314, 0.5236], ["Be", 0.1854, 0.6967, 0.0425], ["O", 0.0271, 0.3277, 0.9012], ["Be", 0.7295, 0.9803, 0.9925], ["Be", 0.8161, 0.1042, 0.7812], ["O", 0.3557, 0.5474, 0.3209], ["O", 0.5759, 0.2404, 0.5547], ["O", 0.8651, 0.0019, 0.0385], ["In", 0.9247, 0.1893, 0.9869], ["In", 0.4871, 0.6719, 0.2927], ["O", 0.2267, 0.1831, 0.2417], ["In", 0.8878, 0.755, 0.4152], ["O", 0.1099, 0.8189, 0.0852], ["Be", 0.3976, 0.7304, 0.5739], ["Be", 0.09, 0.9826, 0.5222], ["O", 0.2911, 0.9182, 0.2295], ["In", 0.9428, 0.7016, 0.1236], ["In", 0.3295, 0.3006, 0.1435], ["O", 0.5187, 0.1855, 0.7751], ["O", 0.0431, 0.2571, 0.1218], ["Be", 0.3666, 0.441, 0.6505], ["O", 0.5745, 0.9635, 0.5574], ["Be", 0.423, 0.1974, 0.6718], ["Be", 0.8199, 0.5225, 0.5423], ["O", 0.5302, 0.7871, 0.1399], ["Be", 0.1124, 0.1412, 0.1711], ["O", 0.8029, 0.2516, 0.7927], ["Be", 0.9555, 0.2396, 0.2338], ["O", 0.2919, 0.6824, 0.9402], ["O", 0.6023, 0.0554, 0.0941], ["O", 0.5883, 0.5188, 0.2958], ["O", 0.8743, 0.6343, 0.6155], ["Be", 0.661, 0.7563, 0.0881], ["O", 0.8312, 0.2107, 0.1562], ["O", 0.1985, 0.101, 0.8414], ["In", 0.7705, 0.493, 0.2489], ["O", 0.6588, 0.3991, 0.11], ["O", 0.7583, 0.8254, 0.5369], ["O", 0.736, 0.6412, 0.1088], ["O", 0.6779, 0.4808, 0.6024], ["In", 0.2123, 0.2869, 0.8219], ["O", 0.9417, 0.5119, 0.1709], ["O", 0.5332, 0.7274, 0.5858], ["O", 0.1119, 0.1182, 0.4664], ["Be", 0.7752, 0.7786, 0.8929], ["O", 0.9563, 0.0771, 0.8331], ["O", 0.6966, 0.8437, 0.988], ["Be", 0.8631, 0.9345, 0.5925], ["O", 0.872, 0.1737, 0.4652], ["In", 0.8478, 0.0038, 0.2236], ["O", 0.8566, 0.5172, 0.8776], ["O", 0.1746, 0.4626, 0.4712], ["In", 0.0818, 0.4318, 0.0469], ["O", 0.4153, 0.4716, 0.5275], ["In", 0.287, 0.9644, 0.7453], ["In", 0.9323, 0.3886, 0.7501], ["O", 0.3003, 0.6888, 0.4781], ["O", 0.4234, 0.4816, 0.1113], ["O", 0.0753, 0.2462, 0.6901], ["O", 0.9019, 0.3978, 0.5604]]}, "structure_after_r2scan": {"lattice_angstrom": [[10.974, 0.032, 0.189], [0.032, 11.166, -0.068], [0.189, -0.068, 11.394]], "sites_fractional": [["Be", 0.2449, 0.0734, 0.979], ["In", 0.6293, 0.9419, 0.7325], ["In", 0.7022, 0.1083, 0.5013], ["O", 0.7035, 0.047, 0.8759], ["O", 0.4669, 0.9359, 0.8348], ["O", 0.9549, 0.9568, 0.4797], ["Be", 0.6205, 0.823, 0.5079], ["O", 0.05, 0.5682, 0.7601], ["O", 0.1012, 0.7379, 0.6164], ["O", 0.1966, 0.8946, 0.4652], ["In", 0.2152, 0.6738, 0.767], ["In", 0.5104, 0.0998, 0.9343], ["O", 0.3515, 0.3177, 0.684], ["O", 0.4938, 0.2991, 0.2378], ["Be", 0.2195, 0.7854, 0.5497], ["In", 0.0896, 0.3032, 0.5158], ["Be", 0.9784, 0.0915, 0.4211], ["O", 0.061, 0.6076, 0.9873], ["In", 0.6614, 0.2186, 0.208], ["O", 0.5432, 0.6594, 0.924], ["In", 0.5512, 0.9501, 0.254], ["In", 0.6968, 0.511, 0.9747], ["O", 0.5929, 0.8102, 0.3713], ["Be", 0.071, 0.1044, 0.747], ["O", 0.1319, 0.8442, 0.8142], ["O", 0.3761, 0.5558, 0.7329], ["O", 0.1043, 0.9936, 0.6603], ["O", 0.2419, 0.6662, 0.1448], ["In", 0.4038, 0.5221, 0.9278], ["O", 0.698, 0.0572, 0.3168], ["O", 0.859, 0.8186, 0.2448], ["Be", 0.8604, 0.313, 0.4399], ["O", 0.0056, 0.1006, 0.2778], ["In", 0.0669, 0.4965, 0.3214], ["O", 0.7323, 0.3331, 0.3686], ["In", 0.996, 0.9065, 0.9269], ["O", 0.7812, 0.0415, 0.6581], ["O", 0.3206, 0.8055, 0.6602], ["O", 0.2033, 0.4419, 0.1913], ["O", 0.2601, 0.4051, 0.9504], ["O", 0.8177, 0.5733, 0.413], ["Be", 0.9633, 0.6081, 0.8808], ["In", 0.4256, 0.8089, 0.976], ["O", 0.3728, 0.0819, 0.6102], ["In", 0.5747, 0.4035, 0.4573], ["In", 0.2152, 0.7565, 0.31], ["Be", 0.3065, 0.5398, 0.4479], ["Be", 0.3032, 0.5462, 0.1834], ["O", 0.8914, 0.7397, 0.9199], ["Be", 0.1886, 0.9247, 0.0999], ["Be", 0.0558, 0.8597, 0.6965], ["In", 0.2563, 0.046, 0.3571], ["O", 0.299, 0.9423, 0.0033], ["O", 0.7074, 0.7623, 0.7633], ["In", 0.6401, 0.3174, 0.7228], ["In", 0.5825, 0.6136, 0.7242], ["O", 0.5779, 0.4485, 0.8446], ["O", 0.3494, 0.1773, 0.9982], ["Be", 0.8175, 0.7586, 0.6618], ["O", 0.9143, 0.856, 0.6999], ["O", 0.12, 0.0576, 0.0616], ["Be", 0.5357, 0.4285, 0.1869], ["Be", 0.0076, 0.64, 0.6519], ["O", 0.9755, 0.3336, 0.3489], ["O", 0.4397, 0.0307, 0.3834], ["O", 0.0509, 0.6802, 0.35], ["Be", 0.4559, 0.0217, 0.5169], ["Be", 0.1727, 0.6972, 0.0318], ["O", 0.0299, 0.3224, 0.9075], ["Be", 0.7201, 0.9831, 0.9993], ["Be", 0.8131, 0.1082, 0.7857], ["O", 0.3406, 0.5789, 0.3128], ["O", 0.5685, 0.2398, 0.5589], ["O", 0.8604, 0.9958, 0.0392], ["In", 0.9528, 0.1739, 0.9992], ["In", 0.5002, 0.6734, 0.3019], ["O", 0.2368, 0.1777, 0.2386], ["In", 0.8867, 0.7519, 0.4155], ["O", 0.089, 0.82, 0.0668], ["Be", 0.4039, 0.7281, 0.5768], ["Be", 0.0948, 0.9849, 0.5249], ["O", 0.2442, 0.9147, 0.2266], ["In", 0.9282, 0.7018, 0.111], ["In", 0.3309, 0.3002, 0.1405], ["O", 0.5199, 0.1791, 0.771], ["O", 0.0533, 0.265, 0.132], ["Be", 0.3726, 0.4461, 0.6436], ["O", 0.5758, 0.9612, 0.5546], ["Be", 0.4369, 0.1994, 0.6577], ["Be", 0.8207, 0.5227, 0.548], ["O", 0.5203, 0.7885, 0.1465], ["Be", 0.1186, 0.1445, 0.1761], ["O", 0.7988, 0.2523, 0.7853], ["Be", 0.9596, 0.2425, 0.2393], ["O", 0.2873, 0.6841, 0.9323], ["O", 0.607, 0.054, 0.0942], ["O", 0.5819, 0.5107, 0.2991], ["O", 0.8751, 0.6345, 0.6186], ["Be", 0.645, 0.7502, 0.0778], ["O", 0.8412, 0.2063, 0.1605], ["O", 0.1982, 0.1025, 0.8414], ["In", 0.7712, 0.4917, 0.2551], ["O", 0.6676, 0.3978, 0.1158], ["O", 0.7652, 0.8272, 0.5425], ["O", 0.7298, 0.6431, 0.109], ["O", 0.6735, 0.4791, 0.6102], ["In", 0.222, 0.2864, 0.8192], ["O", 0.9433, 0.5198, 0.1759], ["O", 0.5412, 0.7232, 0.5816], ["O", 0.1153, 0.1214, 0.4685], ["Be", 0.761, 0.7774, 0.8888], ["O", 0.9529, 0.0784, 0.8339], ["O", 0.6863, 0.8445, 0.9879], ["Be", 0.8663, 0.9366, 0.596], ["O", 0.8731, 0.1771, 0.4698], ["In", 0.862, 0.0007, 0.222], ["O", 0.8553, 0.5108, 0.8752], ["O", 0.1765, 0.4618, 0.4663], ["In", 0.0835, 0.434, 0.047], ["O", 0.4114, 0.4724, 0.5162], ["In", 0.2906, 0.9701, 0.74], ["In", 0.936, 0.3801, 0.7548], ["O", 0.3069, 0.6864, 0.4883], ["O", 0.4273, 0.4842, 0.1117], ["O", 0.0801, 0.2485, 0.6921], ["O", 0.9036, 0.3981, 0.563]]}, "run_times": ["r²SCAN and HSE06 on the channel's crystal in our DFT code (4 atoms): 11 s on 16 vCPUs (Intel Xeon).", "melt, quench and vibrations of the glass with PET-MAD, 6 runs (126 atoms): 3,233 to 3,414 s each on 4 vCPUs (AMD EPYC).", "r²SCAN relaxation of the glass in our DFT code, 6 runs (126 atoms): 180 to 703 s each on 16 vCPUs (AMD EPYC, Intel Xeon).", "levels of the glass in our DFT code, once with HSE06 and twice with dielectric-dependent PBE0, 6 runs (126 atoms): 231 to 621 s each on 16 vCPUs (AMD EPYC, Intel Xeon).", "melt and quench of the insulator on the channel with PET-MAD, 10 runs (312 atoms): 873 to 2,025 s each on 16 vCPUs (AMD EPYC, Intel Xeon).", "r²SCAN relaxation of the stack in our DFT code, 10 runs (402 atoms): 363 to 911 s each on 16 vCPUs (AMD EPYC, Intel Xeon)."]}